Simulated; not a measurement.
{"formula": "Pd7Bi2SbAs2", "space_group": "I4/mmm", "property": "Bader charges", "method": {"name": "r²SCAN, with Bader's analysis of the density", "program": "our DFT code", "known_error": "In our tests on over 100 crystals, our DFT code's and VASP's mean charges of an element differed by 0.01 e in the median, and by about 0.3 e at most, in perchlorates, where our DFT code's match a calculation with all the electrons."}, "notes": ["Sites are numbered by element in the order of the structure's list, and are given only where an element's atoms differ by 0.05 e or more.", "A Bader charge is not an oxidation state: in a salt it's usually smaller, and in an alloy it also counts how the atoms share the space.", "Our own script averages the atoms' charges, and gives any maximum of the density on a bond between two like atoms of a non-metal or metalloid to those atoms.", "Electrons between the atoms, as in an electride, count as an atom's unless the density has a maximum there.", "The values leave out spin–orbit coupling."], "caution": "The crystal's structure or ground state is in some doubt; see the notes after the results.", "values": {"mean_charges_e": {"Pd": -0.24, "Bi": 0.45, "Sb": 0.56, "As": 0.13}, "charges_of_unlike_sites_e": {"Pd1": -0.26, "Pd2": -0.42, "Pd3": -0.15}, "mean_basin_volumes_Å3": {"Pd": 18.2, "Bi": 26.6, "Sb": 17.6, "As": 20.8}}, "structure": {"cell": {"a": 3.98, "c": 30.326}, "sites": [["Pd", "2a", 0, 0, 0], ["Pd", "4e", 0, 0, 0.196], ["Pd", "8g", 0, 0.5, 0.0685], ["Bi", "4e", 0, 0, 0.2881], ["Sb", "2b", 0, 0, 0.5], ["As", "4e", 0, 0, 0.1161]], "relaxed_in": "r²SCAN", "starting_structure": "a calculated one from the Alexandria database"}, "ground_state": {"method": "r²SCAN", "program": "our DFT code", "energy_above_hull_meV_per_atom": 45, "magnetic_order": "none"}, "notes_on_the_results": {"notes": ["The remaining notes are on the crystal's structure and ground state.", "The crystal's relaxation moved far from the starting structure.", "The crystal's relaxation began in space group C2/m with 12 atoms in the primitive cell, and ended within 0.03 Å of the higher symmetry of space group I4/mmm."]}, "run_times": {"this_property": ["Our DFT code, r²SCAN single point with Bader charges (12 atoms, 405 k-points): 14 s on 16 vCPUs (AMD EPYC)."]}}